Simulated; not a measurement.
{"formula": "Bi4Ge3O12", "space_group": "I-43d", "property": "relaxed structure and ground state", "method": {"name": "revPBE", "program": "dft", "in_general": "The crystal is relaxed with density functional theory in a plane-wave PAW code, using revPBE, a GGA functional, with spin. DFT starts from a learned potential's guess (PET-MAD or PET-OMat) where that lies near the starting structure, and from the starting structure too where the guess goes far. A few collinear magnetic orders are tried wherever a moment survives, and the relaxation keeps the starting symmetry unless such an order lowers it. All this is at 0 K, for perfectly ordered crystals, without zero-point energy, spin–orbit coupling, a Hubbard U or long-range dispersion forces.", "caveats": ["Spin–orbit coupling, which is left out, may narrow this gap. In our tests on 266 insulators with bismuth, pooled over methods from PBE and r²SCAN to hybrids and G₀W₀, it took 0.45 eV off the gap in the median, and up to 1.7."]}, "values": {"volume_Å3_per_atom": 16.82, "density_g_per_cm3": 6.47, "formation_energy_eV_per_atom": -1.337, "band_gap_eV": 3.5, "least_direct_gap_eV": 3.55, "magnetic_order": "none"}, "structure": {"cell": {"a": 10.853}, "sites": [["Bi", "16c", 0.092, 0.092, 0.092], ["Ge", "12a", 0.375, 0, 0.25], ["O", "48e", 0.0401, 0.1228, 0.6808]], "relaxed_in": "revPBE", "starting_structure": "a measured one from the Crystallography Open Database", "before_relaxation": {"space_group": "I-43d", "cell": {"a": 10.524}, "sites": [["Bi", "16c", 0.0875, 0.0875, 0.0875], ["Ge", "12a", 0.375, 0, 0.25], ["O", "48e", 0.0377, 0.1233, 0.6805]]}}, "measured": ["Measured at an unlisted temperature: a = 10.524 Å (Kristallografiya 35, 361, 1990; COD 1536787). The relaxed volume is 9.7% larger. In the measured cell, the relaxed fractional coordinates put every atom within 0.09 Å of its measured place."], "notes_on_the_results": {"notes": ["Relaxed Bi₄Ge₃O₁₂: space group I-43d, 38 atoms in the primitive cell, 16.82 Å³ per atom, 6.47 g/cm³", "Neighbours: Bi has 6 O (3 at 2.20 and 3 at 2.71 Å) [BiO₃ trigonal pyramid]. Ge has 4 O at 1.79 Å [GeO₄ tetrahedron, angles 105 to 118°]. O has 1 Ge at 1.79 Å and 2 Bi at 2.20 and 2.71 Å. The shortest Bi–Ge distance is 3.66 Å and Bi–Bi 3.97 Å.", "Formation energy: −1.337 eV per atom, from rhombohedral Bi (space group R-3m), Ge (space group Fd-3m) and O₂ molecules.", "Magnetism: no moments survive from a start with parallel spins.", "Band gap (revPBE): 3.50 eV, indirect, from H to a point near k = (0.53, 0, 0). At their nearest, the two edges' k-points lie 0.27 Å⁻¹ apart. The least direct gap is 3.55 eV, at a point near k = (0.76, 0, 0). Spin–orbit coupling, which is left out, may narrow this gap. In our tests on 266 insulators with bismuth, pooled over methods from PBE and r²SCAN to hybrids and G₀W₀, it took 0.45 eV off the gap in the median, and up to 1.7. Here k is in the reciprocal axes of the conventional cell."]}, "run_times": {"this_calculation": ["The learned potential PET-MAD, first guess at the structure, which DFT may not use (38 atoms): 11 s on 4 vCPUs (AMD EPYC).", "revPBE single point, 2 runs (38 atoms): 25 s (4×4×4 k-mesh) and 71 s (3×3×3 k-mesh, spin-polarised) on 4 vCPUs (Intel Xeon).", "revPBE relaxation (38 atoms, 3×3×3 k-mesh, 9 steps): 3.8 min on 4 vCPUs (Intel Xeon).", "revPBE single point with band energies, 2 runs (38 atoms, 3×3×3 k-mesh, bands at 23 k-points): 24 to 37 s each on 16 vCPUs (AMD EPYC).", "revPBE single point with band energies (38 atoms, 3×3×3 k-mesh, bands at 7 k-points): 56 s on 4 vCPUs (Intel Xeon).", "Together these used 42 vCPU-minutes."]}}